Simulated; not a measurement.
{"formula": "TaNi2Pt", "space_group": "Cmcm", "property": "electric field gradients and quadrupole couplings", "method": {"name": "r²SCAN", "program": "our DFT code", "known_error": "These runs use's own PAW data, which differ from the ground state's."}, "notes": ["The gradients are for atoms at rest. Vzz is the tensor's principal value of largest size. A coupling is the size of eQVzz/h, for the isotope's tabulated quadrupole moment Q (Stone, IAEA, INDC(NDS)-0833, 2021).", "Spin–orbit coupling is left out, which can move the gradients at and beside Ta and Pt. In our tests it moved some heavy elements' by next to nothing, and Bi's in Bi₂Se₃ by over half.", "We haven't compared a gradient at Pt with measurement, so the known error doesn't cover it."], "caution": "Some of these results are doubtful; see the notes after them.", "structure": {"cell": {"a": 5.368, "b": 8.995, "c": 4.392}, "sites": [["Ta", "4c", 0, 0.1622, 0.25], ["Ni", "8g", 0.2436, 0.9201, 0.25], ["Pt", "4c", 0, 0.6623, 0.25]], "relaxed_in": "r²SCAN", "starting_structure": "a calculated one from the Alexandria database"}, "values": {"sites": {"Ta": {"Vzz_1e21_V_per_m2": -12.4, "asymmetry": 0.28, "isotope": "181Ta", "quadrupole_coupling_size_MHz": 951, "highest_NQR_line_MHz": 202}, "Ni": {"Vzz_1e21_V_per_m2": -3.77, "asymmetry": 0.74, "isotope": "61Ni", "quadrupole_coupling_size_MHz": 14.7, "highest_NQR_line_MHz": 8.02}, "Pt": {"Vzz_1e21_V_per_m2": 8.03, "asymmetry": 0.02, "Vzz_axis": "along a (towards a neighbouring Ta)"}}}, "ground_state": {"method": "r²SCAN", "program": "our DFT code", "energy_above_hull_meV_per_atom": 25, "magnetic_order": "none"}, "notes_on_the_results": {"notes": ["By Löwdin's projections in our DFT code, Pt's d orbitals hold 8.90 electrons, and dxy + dx²−y² − (dxz + dyz)/2 − dz² is +0.04, with z along the axis of Vzz. These counts move charge from anions to cations, so they compare only between sites with like neighbours, and to about 0.03 electron. A positive imbalance makes Vzz more positive, but uneven p orbitals, which aren't counted, often outweigh it.", "The gradient at Pt is what is left of large parts that cancel.", "The gradient at Ni is less sure than the known error says. In our repeats of gradients over 0.3 × 10²¹ V/m² that passed our other checks, our DFT code's and VASP's sizes differed by over a quarter at 17 of 48 sites of Ni, against 4% of the sites of most other elements.", "At Ta and Ni, a coarser mesh of k-points may change the gradient by up to a quarter, or by 0.04 × 10²¹ V/m² where it is small.", "The remaining notes are on the crystal's structure and ground state.", "The crystal lies 25 meV per atom above another structure of this formula, one from our own calculations in space group Pmn2_1."]}, "run_times": {"this_property": ["Our DFT code, r²SCAN single point with electric field gradients (8 atoms, 3,510 k-points): 2.2 min on 4 vCPUs (Intel Xeon).", "Our DFT code, r²SCAN single point with electric field gradients on a coarser k-mesh as a check (8 atoms, 1,728 k-points): 2.6 min on 4 vCPUs (Intel Xeon).", "Our DFT code, r²SCAN single point (8 atoms, 864 k-points): 49 s on 4 vCPUs (Intel Xeon).", "Together these used 22 vCPU-minutes."]}}